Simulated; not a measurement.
{"formula": "LiMgVO4", "space_group": "Cmcm", "property": "relaxed structure and ground state", "method": {"name": "PBE+U (U = 2.4 eV on V)", "program": "dft", "in_general": "The crystal is relaxed with density functional theory in a plane-wave PAW code, using PBE+U, with spin. That is PBE, a GGA functional, with Dudarev's U of 2.4 eV on V, 2.8 eV on Cr, 3.9 eV on Mn, 3.5 eV on Fe, 3.32 eV on Co, 6.2 eV on Ni, 4.38 eV on Mo and 6.2 eV on W. DFT starts from a learned potential's guess (PET-MAD or PET-OMat) where that lies near the starting structure, and from the starting structure too where the guess goes far. A few collinear magnetic orders are tried wherever a moment survives, and the relaxation keeps the starting symmetry unless such an order, or an order of the orbitals, lowers it. All this is at 0 K, for perfectly ordered crystals, without zero-point energy, spin–orbit coupling or long-range dispersion forces. Each U acts on the metal's d orbitals, made orthogonal to its neighbours' orbitals. The values are those that Wang et al. use (2021, Sci. Rep. 11, 15496), but we refitted V's, Cr's and Fe's to measured enthalpies, since theirs act on other orbitals and are too strong on these. With a U the d electrons can settle in several states. So where a magnetic ion's electrons have a choice of orbitals, or a magnet has little or no gap, the DFT code searches for the lowest state within the cell. Where its orbitals have less symmetry than the crystal, the atoms are free to follow.", "caveats": ["The reference energies of O₂, F₂, Cl₂ and each metal with a U, and most values of U, were fitted to measured formation enthalpies, which may have included this crystal's."]}, "values": {"volume_Å3_per_atom": 11.08, "density_g_per_cm3": 3.13, "formation_energy_eV_per_atom": -2.653, "band_gap_eV": 3.48, "least_direct_gap_eV": 3.6, "magnetic_order": "none"}, "structure": {"cell": {"a": 5.694, "b": 8.669, "c": 6.284}, "sites": [["Li", "4c", 0, 0.3377, 0.25], ["Mg", "4a", 0, 0, 0], ["V", "4c", 0, 0.6457, 0.25], ["O", "8f", 0, 0.2413, 0.5302], ["O", "8g", 0.2442, 0.5206, 0.25]], "relaxed_in": "PBE+U (U = 2.4 eV on V)", "starting_structure": "a measured one from the Crystallography Open Database", "before_relaxation": {"space_group": "Cmcm", "cell": {"a": 5.628, "b": 8.612, "c": 6.238}, "sites": [["Li", "4c", 0, 0.3359, 0.25], ["Mg", "4a", 0, 0, 0], ["V", "4c", 0, 0.649, 0.25], ["O", "8f", 0, 0.2416, 0.5314], ["O", "8g", 0.2474, 0.5191, 0.25]]}}, "measured": ["Measured at 293 K: a = 5.628 Å, b = 8.612 Å and c = 6.238 Å (European Journal of Solid State and Inorganic Chemistry 25, 609, 1988; COD 4030193). The relaxed volume is 2.6% larger. In the measured cell, the relaxed fractional coordinates put every atom within 0.03 Å of its measured place."], "notes_on_the_results": {"notes": ["Relaxed LiMgVO₄: space group Cmcm, 14 atoms in the primitive cell, 11.08 Å³ per atom, 3.13 g/cm³", "Neighbours: Li has 4 O (2 at 1.95 and 2 at 2.11 Å) [LiO₄, with angles of 82, 109 and 129°]. Mg has 6 O (2 at 2.10 and 4 at 2.15 Å) [MgO₆ octahedron, angles 85 to 95°]. V has 4 O (2 at 1.69 and 2 at 1.76 Å) [VO₄ tetrahedron, angles 104 to 111°]. O1 has 1 V at 1.69 Å, 1 Li at 1.95 Å and 1 Mg at 2.10 Å. O2 has 1 V at 1.76 Å, 1 Li at 2.11 Å and 2 Mg at 2.15 Å. The shortest Li–V distance is 2.67 Å, Mg–Mg 3.14 Å, Li–Mg 3.32 Å and Mg–V 3.45 Å.", "Formation energy: −2.653 eV per atom, from bcc Li (space group Im-3m), hcp Mg (space group P6_3/mmc), V's fitted energy and O₂'s fitted energy.", "Magnetism: no moments survive from a start with parallel spins.", "Occupations of the d shells' natural orbitals, out of 1 for each spin, with U = 2.4 eV on V: V, 0.36, 0.34 × 2, 0.31, 0.29 in both spins.", "Band gap (PBE+U): 3.48 eV, indirect, from the zone-boundary point k = (0, 1, 0) to Γ. The least direct gap is 3.60 eV, at the zone-boundary point k = (0, 1, 0). Here k is in the reciprocal axes of the conventional cell."]}, "run_times": {"this_calculation": ["PBE+U single point, 2 runs (14 atoms): 7 s (60 k-points, spin-polarised) and 10 s (240 k-points) on 4 vCPUs (AMD EPYC).", "PBE+U relaxation (14 atoms, 60 k-points, 7 steps): 10 s on 4 vCPUs (AMD EPYC).", "PBE+U single point with band energies, 2 runs (14 atoms, 240 k-points): 6 s (bands at 8 k-points) and 9 s (bands at 91 k-points) on 4 vCPUs (AMD EPYC).", "Together these used 2.8 vCPU-minutes."]}}